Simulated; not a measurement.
{"formula": "Zr2CrZn", "space_group": "P4/mmm", "property": "relaxed structure and formation energy", "method": {"name": "r²SCAN", "program": "dft", "known_error": "On magnetic metals in our tests, it missed measured formation enthalpies by 0.08 eV per atom and volumes by 2% on average. Its competing phases and elements may have used any of our builds. Put on one zero, their energies agreed within 0.13 meV per atom in nine of ten, but about one magnetic run in fifty ended in another state."}, "notes": ["A learned potential took the relaxation's first steps, and DFT finished it. No distortion of lower symmetry was looked for, except any that an order of spins or orbitals brings, so the crystal may be unstable against one.", "The hull is built from a list of measured and predicted phases of these elements, in the same method. Most of those were relaxed by a learned potential and then loosely by DFT, which in a few left the potential's cell as it was.", "In our tests the cohesive energies of 22 transition metals missed by 0.4 eV per atom on average, and a compound carries its elements' errors in proportion.", "The states at the Fermi level are averaged over about 0.1 eV.", "Our list of phases has no other structure of this formula, so none was compared.", "r²SCAN puts the magnetic metals Cr, Fe and Co too low in energy beside many of their compounds, so one that has been made can seem unstable, most of all where that element is among its competing phases. In our tests, the formation energies of CoSb, Co₂P, Zr₂Co, HfCo₂, FeGe, FeSi and Cr₃Si lay about 0.1 to 0.2 eV per atom above measured ones, but those of Pt's alloys with Cr or Fe (CrPt₃, FePt, FePt₃ and Fe₃Pt) lay about as far below.", "r²SCAN can give a metal moments that are too large, or that the real one lacks, and can choose the wrong order."], "structure": {"cell": {"a": 3.265, "c": 6.906}, "sites": [["Zr", "2g", 0, 0, 0.2474], ["Cr", "1c", 0.5, 0.5, 0], ["Zn", "1d", 0.5, 0.5, 0.5]], "relaxed_in": "r²SCAN", "before_relaxation": {"source": "a calculated one from the Alexandria database", "space_group": "P4/mmm", "cell": {"a": 3.307, "c": 6.59}, "sites": [["Zr", "2g", 0, 0, 0.2373], ["Cr", "1c", 0.5, 0.5, 0], ["Zn", "1d", 0.5, 0.5, 0.5]]}}, "values": {"formation_energy_eV_per_atom": -0.055, "energy_above_hull_meV_per_atom": 106, "cohesive_energy_eV_per_atom": 4.14, "band_gap_eV": 0.0, "states_at_fermi_level_per_eV_per_atom": 0.64, "unenhanced_sommerfeld_coefficient_mJ_per_K2_per_mol_of_atoms": 1.51, "density_g_per_cm3": 6.76, "volume_Å3_per_atom": 18.4, "magnetic_order": "ferromagnetic", "kind_of_order_is_decided_in_this_method": true, "net_moment_μB_per_formula_unit": 1.72, "dimensions_of_bonding": 3, "is_polar": false, "nearest_neighbours_Å": {"Zr–Cr": 2.87, "Zr–Zn": 2.89}, "neighbours": {"Zr": "4 Cr at 2.87 Å, 4 Zn at 2.89 Å and 6 Zr (4 at 3.26, 1 at 3.42 and 1 at 3.49 Å)", "Cr": "8 Zr at 2.87 Å and 4 Cr at 3.26 Å", "Zn": "8 Zr at 2.89 Å and 4 Zn at 3.26 Å"}, "shortest_distances_of_other_pairs_Å": {"Cr–Zn": 3.45}, "lowest_mixture_of_other_formulas": [{"formula": "ZrZn", "space_group": "Pm-3m", "share_of_atoms": 0.5, "formation_energy_eV_per_atom": -0.322, "structure_is_from": "the Materials Project"}, {"formula": "Cr", "share_of_atoms": 0.25}, {"formula": "Zr", "share_of_atoms": 0.25}], "energy_above_that_mixture_meV_per_atom": 106}, "notes_on_the_results": {"notes": ["The formation energy is relative to ω-Zr (lower in r²SCAN than its usual form), antiferromagnetic bcc Cr and hcp Zn."]}, "run_times": {"relaxation_and_ground_state": ["The learned potential PET-OMat, first guess at the structure, which DFT may not use (4 atoms): 7 s on 4 vCPUs (Intel Xeon).", "r²SCAN single point, 11 runs: from 7 s (4 atoms, 128 k-points, spin-polarised) to 31 s (8 atoms, 676 k-points, spin-polarised) on 4 vCPUs (Intel Xeon), summing to 3.3 min.", "r²SCAN single point, 2 runs (16 atoms, spin-polarised): 6 s (144 k-points, light settings) and 27 s (700 k-points) on 16 vCPUs (AMD EPYC).", "r²SCAN relaxation, 2 runs (4 atoms, 512 k-points): 14 s (6 steps) and 20 s (spin-polarised, 7 steps) on 4 vCPUs (Intel Xeon).", "r²SCAN relaxation, 6 runs (spin-polarised): from 8 s (8 atoms, 256 k-points, 5 steps) to 55 s (16 atoms, 120 k-points, 6 steps) on 16 vCPUs, summing to 2.6 min.", "r²SCAN single point (4 atoms, 576 k-points, spin-polarised, light settings): 17 s on 4 vCPUs (Intel Xeon).", "r²SCAN single point with band energies (4 atoms, 2,800 k-points, bands at 270 k-points, spin-polarised): 7 s on 16 vCPUs (AMD EPYC).", "Together these used 69 vCPU-minutes."]}}